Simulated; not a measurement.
{"formula": "BaRh2Ge2", "space_group": "I4/mmm", "property": "relaxed structure and formation energy", "method": {"name": "r²SCAN", "program": "dft", "known_error": "On alloys and other crystals with few anions or none in our tests, it missed measured formation enthalpies by 0.05 eV per atom and volumes by 1.5% on average."}, "notes": ["A learned potential took the relaxation's first steps, and DFT finished it. No distortion of lower symmetry was looked for, except any that an order of spins or orbitals brings, so the crystal may be unstable against one.", "The hull is built from a list of measured and predicted phases of these elements, in the same method. Most of those were relaxed by a learned potential and then loosely by DFT, which in a few left the potential's cell as it was.", "In our tests the cohesive energies of 22 transition metals missed by 0.4 eV per atom on average, and a compound carries its elements' errors in proportion.", "The states at the Fermi level are averaged over about 0.1 eV.", "The formation energy is relative to bcc Ba, fcc Rh and diamond Ge."], "caution": "Some of these results are doubtful; see the notes after them.", "values": {"formation_energy_eV_per_atom": -0.824, "energy_above_hull_meV_per_atom": 0, "cohesive_energy_eV_per_atom": 4.96, "band_gap_eV": 0.0, "states_at_fermi_level_per_eV_per_atom": 0.22, "unenhanced_sommerfeld_coefficient_mJ_per_K2_per_mol_of_atoms": 0.53, "density_g_per_cm3": 7.58, "volume_Å3_per_atom": 21.4, "magnetic_order": "none", "dimensions_of_bonding": 3, "is_polar": false, "nearest_neighbours_Å": {"Rh–Ge": 2.43, "Ba–Ge": 3.47}, "neighbours": {"Ba": "8 Ge at 3.47 Å, 8 Rh at 3.70 Å and 4 Ba at 4.19 Å", "Rh": "4 Ge at 2.43 Å, 4 Rh at 2.96 Å and 4 Ba at 3.70 Å", "Ge": "4 Rh at 2.43 Å and 4 Ba at 3.47 Å"}, "shortest_distances_of_other_pairs_Å": {"Ge–Ge": 3.63}, "lowest_mixture_of_other_formulas": [{"formula": "Ba2Rh5Ge4", "space_group": "Fmmm", "share_of_atoms": 0.44, "formation_energy_eV_per_atom": -0.721, "structure_is_from": "Alexandria"}, {"formula": "Ba2Rh4Ge5", "space_group": "Cmcm", "share_of_atoms": 0.44, "formation_energy_eV_per_atom": -0.712, "structure_is_by_analogy": true}, {"formula": "BaRhGe", "space_group": "P2_1/c", "share_of_atoms": 0.12, "formation_energy_eV_per_atom": -0.747, "structure_is_by_analogy": true}], "energy_above_that_mixture_meV_per_atom": -104}, "structure": {"cell": {"a": 4.186, "c": 12.217}, "sites": [["Ba", "2a", 0, 0, 0], ["Rh", "4d", 0, 0.5, 0.25], ["Ge", "4e", 0, 0, 0.3513]], "relaxed_in": "r²SCAN", "before_relaxation": {"source": "a calculated one from the Materials Project", "space_group": "I4/mmm", "cell": {"a": 4.185, "c": 12.329}, "sites": [["Ba", "2a", 0, 0, 0], ["Rh", "4d", 0, 0.5, 0.25], ["Ge", "4e", 0, 0, 0.3505]]}}, "notes_on_the_results": {"notes": ["Learned potentials relaxed some other structures of this formula and put them higher, and DFT didn't calculate them, so one may still be lower. The nearest is in space group P2_1/c, and is estimated to lie about 20 meV per atom higher.", "The relaxed crystal is itself among the listed phases, one from the Materials Project, and the Materials Project or the COD lists a sample in its space group.", "No lower state came from starting with parallel spins.", "Its electrons could fill whole bands, but these overlap the next by at least 1.43 eV."]}, "run_times": {"relaxation_and_ground_state": ["r²SCAN single point, 5 runs (5 atoms): from 7 s (288 k-points, light settings) to 29 s (288 k-points, spin-polarised, light settings) on 4 vCPUs, summing to 81 s.", "r²SCAN relaxation (5 atoms, 400 k-points, 6 steps): 43 s on 4 vCPUs (Intel Xeon).", "r²SCAN single point with band energies (5 atoms, 400 k-points, bands at 184 k-points): 23 s on 4 vCPUs (Intel Xeon).", "Together these used 9.8 vCPU-minutes."]}}